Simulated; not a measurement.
{"formula": "Ba5Ga2As", "space_group": "I4/mcm", "property": "electric field gradients and quadrupole couplings", "method": {"name": "r²SCAN", "program": "dft", "known_error": "These runs use the DFT code's usual PAW data, as the ground state did."}, "notes": ["The gradients are for atoms at rest. Vzz is the tensor's principal value of largest size. A coupling is the size of eQVzz/h, for the isotope's tabulated quadrupole moment Q (Stone, IAEA, INDC(NDS)-0833, 2021). A site's number counts its element's sites in the structure's order.", "The gradients are those of the magnetic state, whose order, uneven filling of the orbitals or slight distortion can give a site a gradient or an asymmetry that the structure's symmetry forbids. Where it makes a site's atoms differ, the largest is given. An NQR line leaves out the hyperfine field of that order, which would split it."], "caution": "Some of these results are doubtful; see the notes after them.", "values": {"sites": {"Ba1": {"Vzz_1e21_V_per_m2": 9.97, "asymmetry": 0.0, "isotope": "137Ba", "quadrupole_coupling_size_MHz": 56.9, "highest_NQR_line_MHz": 28.4}, "Ba2": {"Vzz_1e21_V_per_m2": -3.55, "asymmetry": 0.89, "isotope": "137Ba", "quadrupole_coupling_size_MHz": 20.3, "highest_NQR_line_MHz": 11.4}, "Ga": {"Vzz_1e21_V_per_m2": -4.32, "asymmetry": 0.58, "isotope": "69Ga", "quadrupole_coupling_size_MHz": 17.9, "highest_NQR_line_MHz": 9.42}, "As": {"Vzz_1e21_V_per_m2": 4.03, "asymmetry": 0.0, "Vzz_axis": "along c", "isotope": "75As", "quadrupole_coupling_size_MHz": 30.3, "highest_NQR_line_MHz": 15.1}}}, "structure": {"cell": {"a": 8.746, "c": 16.024}, "sites": [["Ba", "4c", 0, 0, 0], ["Ba", "16l", 0.1805, 0.6805, 0.1473], ["Ga", "8h", 0.3978, 0.8978, 0], ["As", "4a", 0, 0, 0.25]], "relaxed_in": "r²SCAN", "starting_structure": "a guess, made by putting other elements into a known structure and scaling its cell"}, "ground_state": {"method": "r²SCAN", "program": "dft", "energy_above_hull_meV_per_atom": null, "magnetic_order": "ferromagnetic", "kind_of_order_is_decided_in_this_method": false}, "notes_on_the_results": {"notes": ["By Löwdin's projections in the DFT code, As's p orbital along the axis of Vzz holds 1.32 electrons, and the two across it 1.34 each on average. These counts move charge from anions to cations, so they compare only between sites with like neighbours, and to about 0.03 electron. In our tests an imbalance of under 0.2 electron followed the gradient poorly.", "At Ba1, Ba2 and Ga, a coarser mesh of k-points may change the gradient by up to a quarter, or by 0.04 × 10²¹ V/m² where it is small.", "Where the asymmetry is near 1, Vzz's sign and axis say little.", "The remaining notes are on the crystal's structure and ground state.", "The magnetic order is undecided, since the lowest states are too close to rank with confidence. DFT often gives a metal weak moments that the real one lacks, so this one's may not be real.", "We don't give the energy above the hull, which is in doubt."]}, "run_times": {"this_property": ["r²SCAN single point with electric field gradients (16 atoms, 392 k-points, spin-polarised): 1.7 min on 16 vCPUs (Intel Xeon).", "r²SCAN single point with electric field gradients on a coarser k-mesh as a check (16 atoms, 147 k-points, spin-polarised): 87 s on 4 vCPUs (Intel Xeon).", "r²SCAN single point, 2 runs (16 atoms, 147 k-points, spin-polarised): 64 to 72 s each on 16 vCPUs (Intel Xeon).", "Together these used 70 vCPU-minutes."]}}